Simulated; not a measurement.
{"formula": "Th2PuN5", "space_group": "C2/c", "property": "altermagnetism and spin splitting", "method": {"name": "r²SCAN", "program": "dft", "known_error": "Its classing of a given order agreed with a second analysis for all 137 antiferromagnets in our tests, so it is as sure as the calculated order and structure."}, "notes": ["These values belong to the calculated collinear order, which may well not be the real one, and another order would have others.", "The values leave out spin–orbit coupling.", "The remaining notes are on the crystal's structure and ground state.", "A partly filled 5f shell has several states in r²SCAN, and a calculation can end in one that is up to 0.1 eV per atom above the lowest, with another gap and another ranking of the magnetic orders.", "The moments on plutonium are the spins alone, without the orbital moment, which opposes the spin and is usually as large or larger. The real moments on plutonium, and their order, may be quite different, or they may vanish.", "r²SCAN puts the filled 5f levels of plutonium too high and the empty ones too low, so the real gap may be much wider than r²SCAN's.", "With spin–orbit coupling a gap in r²SCAN is usually too narrow, so it needn't be nearer the real one than the gap without.", "r²SCAN can choose the wrong magnetic order, or give one to a crystal that really has none."], "structure": {"cell": {"a": 11.72, "b": 5.636, "c": 7.929, "beta": 110.56}, "sites": [["Th", "8f", 0.1682, 0.4661, 0.3291], ["Pu", "4a", 0, 0, 0], ["N", "4e", 0, 0.1663, 0.25], ["N", "8f", 0.1289, 0.2269, 0.0276], ["N", "8f", 0.1559, 0.2522, 0.6012]], "relaxed_in": "r²SCAN", "starting_structure": "a calculated one from the Alexandria database"}, "values": {"is_altermagnet": false, "largest_spin_moment_within_a_sphere_μB": 1.19, "best_other_order_less_best_altermagnet_meV_per_magnetic_atom": -7.8}, "ground_state": {"method": "r²SCAN", "program": "dft", "energy_above_hull_meV_per_atom": 60, "magnetic_order": "antiferromagnetic"}, "notes_on_the_results": {"notes": ["In the calculated order, spins are parallel out to 5.64 Å, and opposed in all of the Pu–Pu pairs at 6.46 Å and in all at 6.50 Å. The real crystal's pattern can be another.", "It isn't an altermagnet, since a translation takes one spin's atoms to the other's, which makes the two spins' bands the same at every k-point. Of the orders that were searched, the best altermagnet lies 7.8 meV per Pu higher. That compares the best order of each sort on the structure and k-points of the search's rougher runs, and so leaves out what each gains by relaxing."]}}